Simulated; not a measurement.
{"formula": "ZnS", "space_group": "P3m1", "property": "effective masses", "method": {"name": "HSE06 with spin–orbit coupling for the holes and without phonons, as the bare bands' conductivity masses, averaged over each edge's carriers at 300 K", "program": "dft", "known_error": "In our tests on 15 crystals without moments and with gaps over 1 eV, HSE06's electron masses were typically 10% from the measured ones, while holes' are less sure."}, "notes": ["The remaining notes are on the crystal's structure and ground state.", "The gap in r²SCAN is typically 20 to 30% too narrow, by our tests."], "structure": {"cell": {"a": 3.811, "c": 56.03}, "sites": [["Zn", "1a", 0, 0, 0], ["Zn", "1a", 0, 0, 0.1112], ["Zn", "1a", 0, 0, 0.2778], ["Zn", "1a", 0, 0, 0.4445], ["Zn", "1a", 0, 0, 0.6111], ["Zn", "1a", 0, 0, 0.7777], ["Zn", "1b", "1/3", "2/3", 0.0556], ["Zn", "1b", "1/3", "2/3", 0.2223], ["Zn", "1b", "1/3", "2/3", 0.3889], ["Zn", "1b", "1/3", "2/3", 0.5556], ["Zn", "1b", "1/3", "2/3", 0.7222], ["Zn", "1b", "1/3", "2/3", 0.8889], ["Zn", "1c", "2/3", "1/3", 0.1667], ["Zn", "1c", "2/3", "1/3", 0.3334], ["Zn", "1c", "2/3", "1/3", 0.5], ["Zn", "1c", "2/3", "1/3", 0.6667], ["Zn", "1c", "2/3", "1/3", 0.8333], ["Zn", "1c", "2/3", "1/3", 0.9445], ["S", "1a", 0, 0, 0.0416], ["S", "1a", 0, 0, 0.1529], ["S", "1a", 0, 0, 0.3195], ["S", "1a", 0, 0, 0.4861], ["S", "1a", 0, 0, 0.6528], ["S", "1a", 0, 0, 0.8194], ["S", "1b", "1/3", "2/3", 0.0973], ["S", "1b", "1/3", "2/3", 0.2639], ["S", "1b", "1/3", "2/3", 0.4306], ["S", "1b", "1/3", "2/3", 0.5972], ["S", "1b", "1/3", "2/3", 0.7638], ["S", "1b", "1/3", "2/3", 0.9306], ["S", "1c", "2/3", "1/3", 0.2084], ["S", "1c", "2/3", "1/3", 0.375], ["S", "1c", "2/3", "1/3", 0.5417], ["S", "1c", "2/3", "1/3", 0.7083], ["S", "1c", "2/3", "1/3", 0.8749], ["S", "1c", "2/3", "1/3", 0.9861]], "relaxed_in": "r²SCAN", "starting_structure": "a calculated one from the Materials Project"}, "values": {"electron_mass_mₑ": 0.22, "electron_mass_in_the_lightest_direction_mₑ": 0.21, "electron_mass_in_the_heaviest_direction_mₑ": 0.25, "electron_density_of_states_mass_mₑ": 0.2, "effective_density_of_conduction_states_at_300_K_per_cm3": 2.3e+18, "hole_mass_mₑ": 1.3, "hole_mass_in_the_lightest_direction_mₑ": 1.1, "hole_mass_in_the_heaviest_direction_mₑ": 1.8, "hole_density_of_states_mass_mₑ": 1.4, "effective_density_of_valence_states_at_300_K_per_cm3": 4e+19}, "measured": ["Measured on ZnS (phase not stated): electron mass 0.28 m_e (300 K).", "Measured on ZnS (hexagonal (C6v)): electron mass 0.28 m_e (single crystal).", "Measured on ZnS (phase not stated): hole mass 0.59 m_e.", "Measured on ZnS (phase not stated): hole mass 0.57 m_e (weighted average)."], "ground_state": {"method": "r²SCAN", "program": "dft", "energy_above_hull_meV_per_atom": 0, "magnetic_order": "none"}, "notes_on_the_results": {"notes": ["Electrons at 300 K, from the DFT code's levels in HSE06, without spin–orbit coupling, which in r²SCAN hardly moves the levels near the edge. The sums are on a k-mesh of 18,816 points, calculated only where there are carriers. HSE06's levels were found at 31 distinct points, and give a gap of 3.38 eV. The electrons lie in one valley at Γ.", "Over all their valleys, the conductivity mass is 0.21 mₑ in the ab plane and 0.25 along c, with a harmonic mean of 0.22. The density-of-states mass is 0.20 mₑ, and so the complexity factor is 0.9, which is that mass over the conductivity mass's harmonic mean in all three directions, both unrounded, to the power 3/2. Among the calculated states within 0.1 eV of the edge, the next band lies at least 0.02 eV higher at the same wavevector. At the centre of the edge's valley, the two are 0.22 eV apart.", "The sums are corrected by the error that their k-mesh leaves in r²SCAN. That correction lowers the mean mass by 4%.", "Holes at 300 K, from the DFT code's levels in HSE06, with spin–orbit coupling. The sums are on a k-mesh of 2,904 points, calculated only where there are carriers. HSE06's levels were found at 41 distinct points, and give a gap of 3.36 eV. The holes lie in one valley at Γ.", "Over all their valleys, the conductivity mass is 1.11 mₑ in the ab plane and 1.85 along c, with a harmonic mean of 1.28. The density-of-states mass is 1.37 mₑ, and so the complexity factor is 1.1, which is that mass over the conductivity mass's harmonic mean in all three directions, both unrounded, to the power 3/2. Somewhere among the calculated states within 0.1 eV of the edge, the band comes within 0.015 eV of the next. At the centre of the edge's valley, the next three bands lie 5, 32 and 37 meV lower.", "A correction from r²SCAN for the sums' k-mesh changes the mean mass by under 3%.", "The holes' k-points were shared among 6 runs, each of which made HSE06 self-consistent anew, so they took more computing than one run would need."]}, "run_times": {"this_property": ["HSE06 single point with band energies, 4 runs (36 atoms): from 50 s (36 k-points, bands at 1 k-point) to 3.0 min (25 k-points, bands at 14 k-points) on 32 vCPUs (AMD EPYC), summing to 7.5 min.", "r²SCAN single point with band energies, 10 runs (36 atoms, 25 k-points): from 16 s (bands at 6 k-points) to 54 s (bands at 27 k-points) on 32 vCPUs (AMD EPYC), summing to 5.3 min.", "r²SCAN+SOC single point with band energies, 24 runs (36 atoms, 25 k-points): from 91 s (bands at 3 k-points) to 5.1 min (bands at 23 k-points) on 32 vCPUs (AMD EPYC), summing to 95 min.", "HSE06+SOC single point with band energies, 6 runs (36 atoms, 25 k-points): from 33 min (bands at 2 k-points) to 62 min (bands at 8 k-points) on 16 vCPUs (Intel Xeon), summing to 4.7 h.", "Together these used 133 vCPU-hours."]}}